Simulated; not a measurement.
{"formula": "Ag4Au3", "space_group": "C2/m", "property": "electric field gradients and quadrupole couplings", "method": {"name": "r²SCAN", "program": "dft", "known_error": "These runs use's own PAW data, which differ from the ground state's."}, "notes": ["The gradients are for atoms at rest. Vzz is the tensor's principal value of largest size. A coupling is the size of eQVzz/h, for the isotope's tabulated quadrupole moment Q (Stone, IAEA, INDC(NDS)-0833, 2021). A site's number counts its element's sites in the structure's order.", "Spin–orbit coupling is left out, which can move the gradients at and beside Au. In our tests it moved some heavy elements' by next to nothing, and Bi's in Bi₂Se₃ by over half."], "caution": "Some of these results are doubtful; see the notes after them.", "structure": {"cell": {"a": 13.934, "b": 2.83, "c": 7.072, "beta": 116.65}, "sites": [["Ag", "4i", 0.0785, 0, 0.7029], ["Ag", "4i", 0.367, 0, 0.6012], ["Au", "2a", 0, 0, 0], ["Au", "4i", 0.2231, 0, 0.1551]], "relaxed_in": "r²SCAN", "starting_structure": "a calculated one from the Alexandria database"}, "values": {"sites": {"Ag1": {"Vzz_1e21_V_per_m2": -2.23, "asymmetry": 0.93}, "Ag2": {"Vzz_1e21_V_per_m2": -2.79, "asymmetry": 0.51}, "Au1": {"Vzz_1e21_V_per_m2": 6.35, "asymmetry": 0.52, "Vzz_axis": "towards a neighbouring Ag", "isotope": "197Au", "quadrupole_coupling_size_MHz": 84.0, "highest_NQR_line_MHz": 43.8}, "Au2": {"Vzz_1e21_V_per_m2": 6.07, "asymmetry": 0.34, "Vzz_axis": "at 70° to its shortest bond (to Au)", "isotope": "197Au", "quadrupole_coupling_size_MHz": 80.3, "highest_NQR_line_MHz": 40.9}}}, "ground_state": {"method": "r²SCAN", "program": "dft", "energy_above_hull_meV_per_atom": 54, "magnetic_order": "none"}, "notes_on_the_results": {"notes": ["By Löwdin's projections in the DFT code, Au1's d orbitals hold 9.79 electrons, and dxy + dx²−y² − (dxz + dyz)/2 − dz² is −0.01, with z along the axis of Vzz; Au2's d orbitals hold 9.79 electrons, and dxy + dx²−y² − (dxz + dyz)/2 − dz² is −0.01, with z along the axis of Vzz. These counts move charge from anions to cations, so they compare only between sites with like neighbours, and to about 0.03 electron. A positive imbalance makes Vzz more positive, but uneven p orbitals, which aren't counted, often outweigh it.", "The gradient at Au1 and Au2 is less sure than the known error says. Those of linear gold(I) were 11 to 38% too small, and those of square-planar gold(III) up to 1.9 mm/s off, most of all where the measured one is near zero.", "At Ag1 and Ag2, a coarser mesh of k-points may change the gradient by up to a quarter, or by 0.04 × 10²¹ V/m² where it is small.", "Where the asymmetry is near 1, Vzz's sign and axis say little.", "The remaining notes are on the crystal's structure and ground state.", "The crystal lies 54 meV per atom above another structure of this formula, one from Alexandria in space group Immm."]}, "run_times": {"this_property": ["r²SCAN single point with electric field gradients (7 atoms, 3,600 k-points): 2.6 min on 16 vCPUs (Intel Xeon).", "r²SCAN single point with electric field gradients on a coarser k-mesh as a check (7 atoms, 1,568 k-points): 2.0 min on 4 vCPUs (Intel Xeon).", "r²SCAN single point (7 atoms, 756 k-points): 20 s on 16 vCPUs (Intel Xeon).", "Together these used 55 vCPU-minutes."]}}